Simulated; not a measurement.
{"material": "amorphous Ca₆₃Ni₂₄Ta₁₃", "family": "amorphous metals", "design": {"base": "Ca", "second": "Ta", "second_percent": 13, "third": "Ni", "third_percent": 24, "fourth": null, "fourth_percent": 0}, "nominal_atomic_percent": {"Ca": 63.0, "Ni": 24.0, "Ta": 13.0}, "method": "One cell of this glass, which learned potentials quenched from the melt and DFT then relaxed. One cell's values scatter about the glass's. So fast a quench leaves more disorder than a real glass has, and the composition may really crystallise or unmix. VASP then calculated the cells in r²SCAN at one k-point, without spin. A cell counts as relaxed if no force is over 0.15 eV/Å. For the moduli, our DFT code relaxed the atoms of this cell further, to a tolerance of 0.01 eV/Å, in r²SCAN at one k-point, at VASP's volume and with spin treated as in VASP. Atoms moved by up to 2.20 Å, so the moduli are of a slightly different structure from the other values'. Our DFT code then relaxed the atoms again under each of six strains, at ±1%. A cell gives no moduli if an atom then moves by over 0.15 Å. One k-point is coarse for a metal, so a finer mesh could move the moduli either way. The moduli are Voigt's averages, an upper bound. Neighbours are counted within the mean of their solid-angle shells, and their means are over the atoms. The mean bond length averages each kind of bond's median. The formation energy is from the elements' crystals and molecules, whose runs had their own cutoff and k-meshes, with no correction.", "check_against_measurements": {"summary": "Against measurements on amorphous metals, this method's mean error, and its root-mean-square error in a change, were: density 3% high and 9% (31 cases); Young's modulus 9% low and 17% (58 cases, and 2 with no value). Over amorphous materials of all sorts, they were 1% high and 2% for 50 bond lengths, and 1% high and 13% for 53 coordination numbers. No formation energy or thermal conductivity was compared. Magnetisations were compared almost only for alloys rich in Fe, Co and Ni. The spins start parallel, so a dilute alloy can keep a moment here and really be no ferromagnet, as Co₄₅Y₅₅ did, with 0.12 T. Moduli for which DFT relaxed the atoms under strain, as here, weren't compared with measurements. In those that were, a learned potential proposed how the atoms shift, which relaxes them less fully, and so gives stiffer values. So this record's method is probably further below measured moduli, on average, than that comparison shows.", "properties": {"density": {"bar": "missed, with an error in a change of 9%, against a bar of 5.5% and 80% for predicting no change", "least_change_taken_as_resolved": "10%"}, "Young's modulus": {"bar": "unchecked", "least_change_taken_as_resolved": "22%"}}}, "caution": "Some of these results are doubtful; see the notes after them.", "atoms_in_the_cell": {"Ca": 62, "Ni": 24, "Ta": 12}, "density_g_per_cm3": 3.296, "youngs_modulus_gpa": 19.522, "mean_coordination": 11.816, "mean_bond_length_angstrom": 3.446, "formation_energy_ev_per_atom": 0.051, "bulk_modulus_gpa": 21.431, "shear_modulus_gpa": 7.24, "failures": [], "structure_from_the_learned_potential": {"cubic_cell_side_angstrom": 14.606, "positions_angstrom": {"Ca": [[13.89, 12.655, 9.646], [14.347, 5.257, 13.558], [3.454, 4.016, 14.096], [6.048, 1.413, 0.229], [10.854, 0.208, 9.533], [10.987, 3.476, 12.151], [12.421, 9.551, 3.747], [11.045, 6.778, 14.071], [4.374, 1.877, 11.548], [10.483, 11.15, 7.732], [0.44, 0.851, 7.934], [14.328, 9.411, 11.397], [0.226, 6.577, 5.775], [11.58, 13.5, 2.405], [1.908, 10.364, 4.757], [2.044, 6.404, 2.278], [5.343, 7.308, 0.116], [9.232, 4.017, 5.258], [3.009, 10.044, 0.907], [7.697, 1.266, 7.633], [5.385, 4.532, 7.449], [7.435, 7.637, 6.288], [13.362, 1.988, 4.43], [12.666, 5.45, 2.732], [8.627, 11.154, 4.756], [7.763, 1.593, 11.186], [14.191, 9.208, 0.293], [3.568, 13.608, 1.024], [13.471, 12.773, 5.736], [8.12, 8.386, 13.016], [10.719, 11.039, 11.371], [8.862, 4.745, 9.114], [7.982, 13.923, 2.614], [3.894, 7.482, 5.929], [5.1, 12.407, 4.249], [0.122, 1.835, 11.712], [8.434, 8.27, 9.708], [11.549, 6.878, 10.569], [13.323, 1.713, 0.485], [5.995, 5.461, 11.196], [2.636, 7.23, 12.419], [5.729, 9.079, 3.367], [2.397, 3.819, 9.51], [13.582, 12.903, 13.298], [0.304, 6.456, 9.425], [6.453, 11.404, 0.049], [5.751, 4.922, 3.104], [9.05, 7.157, 2.644], [10.224, 0.049, 5.719], [2.021, 2.062, 2.045], [2.178, 14.154, 5.145], [13.909, 9.619, 7.503], [9.903, 2.572, 1.866], [12.443, 3.678, 7.994], [10.19, 10.57, 0.6], [9.56, 14.005, 13.452], [11.1, 7.19, 6.566], [2.331, 3.619, 5.621], [4.275, 0.519, 8.086], [0.396, 12.769, 1.996], [5.724, 1.387, 4.515], [7.962, 4.629, 14.078]], "Ni": [[1.369, 11.729, 11.455], [2.394, 5.872, 7.602], [4.661, 14.163, 13.202], [6.025, 6.968, 8.756], [1.73, 8.302, 7.905], [8.196, 11.406, 12.248], [7.676, 10.341, 7.375], [2.959, 1.228, 13.964], [5.286, 10.28, 6.237], [5.191, 8.08, 10.971], [8.62, 13.265, 7.992], [2.129, 0.582, 10.124], [6.653, 13.865, 9.421], [9.248, 5.898, 11.823], [7.514, 13.822, 5.517], [1.291, 12.098, 7.249], [1.604, 12.15, 13.893], [2.075, 10.01, 12.942], [1.189, 10.453, 9.239], [1.017, 0.039, 14.398], [8.729, 13.485, 10.676], [3.821, 12.51, 7.014], [4.456, 9.38, 13.008], [4.271, 13.956, 10.743]], "Ta": [[2.168, 14.031, 12.297], [7.754, 11.494, 9.59], [3.877, 11.844, 12.46], [2.326, 12.756, 9.405], [3.205, 9.834, 10.563], [6.48, 13.17, 11.821], [6.084, 10.313, 11.493], [4.923, 11.959, 9.528], [6.367, 12.456, 7.12], [5.714, 9.41, 8.621], [3.178, 10.287, 7.706], [3.648, 7.381, 9.097]]}}, "structure_relaxed_by_dft": {"cubic_cell_side_angstrom": 14.511, "positions_angstrom": {"Ca": [[13.671, 12.553, 9.496], [14.254, 5.111, 13.626], [3.469, 4.11, 13.845], [5.998, 1.546, 0.212], [10.779, 0.204, 9.452], [10.954, 3.497, 12.051], [12.429, 9.304, 3.667], [11.106, 6.863, 13.961], [4.485, 1.895, 11.339], [10.501, 10.729, 7.808], [0.375, 0.819, 7.824], [14.206, 9.383, 11.196], [0.24, 6.292, 5.814], [11.486, 13.297, 2.371], [1.809, 10.296, 4.483], [1.922, 6.485, 2.271], [5.27, 7.309, 0.093], [9.062, 4.0, 5.212], [2.962, 10.113, 0.882], [7.701, 1.216, 7.604], [5.395, 4.465, 7.395], [7.389, 7.574, 6.299], [13.316, 1.885, 4.323], [12.478, 5.274, 2.74], [8.657, 11.11, 4.876], [7.81, 1.546, 11.191], [14.057, 9.297, 0.234], [3.574, 13.69, 1.0], [13.302, 12.563, 5.651], [8.083, 8.32, 13.011], [10.661, 10.852, 11.47], [8.828, 4.686, 9.035], [7.855, 13.668, 2.479], [3.777, 7.506, 6.047], [5.009, 12.348, 4.208], [0.035, 1.881, 11.602], [8.34, 8.163, 9.724], [11.509, 6.861, 10.4], [13.053, 1.669, 0.433], [6.206, 5.344, 11.284], [2.407, 7.27, 12.5], [5.686, 9.074, 3.414], [2.32, 3.624, 9.352], [13.536, 12.887, 13.13], [0.346, 6.317, 9.449], [6.318, 11.303, 14.499], [5.612, 4.961, 3.106], [8.955, 7.136, 2.659], [10.171, 0.03, 5.627], [1.905, 2.268, 1.919], [2.123, 14.109, 5.043], [14.087, 9.412, 7.384], [9.742, 2.346, 2.005], [12.328, 3.624, 7.865], [9.975, 10.469, 0.721], [9.515, 13.862, 13.443], [11.093, 7.04, 6.458], [2.408, 3.534, 5.541], [4.296, 0.581, 7.947], [0.398, 12.844, 1.928], [5.766, 1.419, 4.417], [8.114, 4.66, 14.189]], "Ni": [[1.322, 11.86, 11.356], [2.43, 5.752, 7.656], [4.646, 14.106, 13.037], [6.098, 6.748, 8.781], [2.098, 8.319, 8.376], [8.115, 11.249, 12.206], [7.537, 10.269, 7.427], [3.02, 1.381, 13.788], [5.234, 10.327, 6.352], [5.065, 7.87, 11.147], [8.691, 12.99, 7.866], [2.173, 0.728, 9.985], [6.685, 13.772, 9.3], [9.25, 5.88, 11.79], [7.477, 13.783, 5.338], [1.179, 12.17, 7.152], [1.688, 12.297, 13.778], [1.901, 10.094, 12.821], [1.184, 10.59, 9.208], [0.985, 0.259, 14.208], [8.715, 13.316, 10.69], [3.841, 12.565, 6.925], [4.253, 9.374, 12.959], [4.247, 13.83, 10.582]], "Ta": [[2.232, 14.14, 12.164], [7.718, 11.364, 9.567], [3.803, 11.759, 12.281], [2.3, 12.825, 9.252], [3.145, 9.643, 10.398], [6.389, 13.005, 11.663], [5.969, 10.152, 11.396], [4.877, 11.731, 9.348], [6.424, 12.512, 7.07], [5.517, 9.177, 8.61], [3.008, 10.433, 7.502], [3.774, 6.89, 9.339]]}}, "notes_on_the_results": {"known_limit": "A later test found that the cells of amorphous Ca₆₃Ni₂₄Ta₁₃ have partly unmixed. On average, Ca is 92% of the atoms in a cell's richer half and 45% in the other, where a random mix would give about 71% and 55%. The means over the cells may therefore depend on their size, and needn't be a uniform film's."}, "run_times": ["tight r²SCAN relaxation in our DFT code, 6 runs (98 to 105 atoms): 130 to 329 s each on 16 vCPUs (AMD EPYC, Intel Xeon).", "r²SCAN relaxations in our DFT code at a strain of each sign, 17 runs (98 to 105 atoms): 159 to 553 s each on 16 vCPUs (AMD EPYC, Intel Xeon)."]}